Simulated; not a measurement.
{"formula": "Zr2Au3Al5", "space_group": "Cmc2_1", "property": "relaxed structure and formation energy", "method": {"name": "r²SCAN", "program": "our DFT code", "known_error": "On alloys and other crystals with few anions or none in our tests, it missed measured formation enthalpies by 0.05 eV per atom and volumes by 1.5% on average. Its competing phases and elements may have used any of our builds. Put on one zero, their energies agreed within 0.13 meV per atom in nine of ten, but about one magnetic run in fifty ended in another state."}, "notes": ["A learned potential took the relaxation's first steps, and DFT finished it. No distortion of lower symmetry was looked for, except any that an order of spins or orbitals brings, so the crystal may be unstable against one.", "The values with spin–orbit coupling rest on a further run, with no atom moved. All the others leave it out. In our tests on six compounds, our DFT code and VASP differed by 0.01 eV per atom on average in the coupling's effect on the formation energy.", "The hull is built from a list of measured and predicted phases of these elements, in the same method. Most of those were relaxed by a learned potential and then loosely by DFT, which in a few left the potential's cell as it was.", "In our tests the cohesive energies of 22 transition metals missed by 0.4 eV per atom on average, and a compound carries its elements' errors in proportion.", "The states at the Fermi level are averaged over about 0.1 eV.", "A label such as Zr1 counts that element's sites, in the structure's order.", "The formation energy is relative to ω-Zr (lower in r²SCAN than its usual form), fcc Au and fcc Al.", "Our list of phases has no other structure of this formula, so none was compared."], "values": {"formation_energy_eV_per_atom": -0.587, "energy_above_hull_meV_per_atom": 18, "cohesive_energy_eV_per_atom": 4.55, "band_gap_eV": 0.0, "states_at_fermi_level_per_eV_per_atom": 0.26, "unenhanced_sommerfeld_coefficient_mJ_per_K2_per_mol_of_atoms": 0.62, "density_g_per_cm3": 8.56, "volume_Å3_per_atom": 17.61, "magnetic_order": "none", "formation_energy_with_spin_orbit_eV_per_atom": -0.623, "band_gap_with_spin_orbit_eV": 0.0, "states_at_fermi_level_with_spin_orbit_per_eV_per_atom": 0.27, "dimensions_of_bonding": 3, "is_polar": true, "nearest_neighbours_Å": {"Au–Al": 2.51, "Zr–Au": 2.8, "Zr–Al": 2.95}, "neighbours": {"Zr1": "5 Au (1 at 2.80, 2 at 3.00 and 2 at 3.06 Å), 8 Al at 2.96 to 3.26 Å and 2 Zr at 3.50 Å [1 more Au at 3.48 Å]", "Zr2": "10 Al at 2.95 to 3.59 Å and 6 Au at 3.13 to 3.45 Å", "Au1": "6 Al at 2.51 to 2.75 Å and 3 Zr (1 at 2.80 and 2 at 3.13 Å)", "Au2": "7 Al at 2.55 to 2.60 Å and 2 Zr at 3.27 Å", "Au3": "5 Al at 2.52 to 2.62 Å and 5 Zr (2 at 3.00, 2 at 3.06 and 1 at 3.39 Å)", "Al1": "3 Au (2 at 2.52 and 1 at 2.64 Å), 5 Al (1 at 2.77, 2 at 3.25 and 2 at 3.29 Å) and 4 Zr (2 at 2.95, 1 at 3.11 and 1 at 3.18 Å)", "Al2": "4 Au (1 at 2.51, 1 at 2.56 and 2 at 2.60 Å), 3 Al (1 at 2.84 and 2 at 2.96 Å) and 3 Zr (2 at 3.09 and 1 at 3.15 Å)", "Al3": "3 Au (2 at 2.55 and 1 at 2.56 Å), 4 Al (1 at 2.77, 1 at 2.84 and 2 at 2.96 Å) and 3 Zr (2 at 2.95 and 1 at 3.19 Å)", "Al4": "4 Au (1 at 2.58, 1 at 2.59 and 2 at 2.75 Å), 7 Al (1 at 2.75 and 6 at 3.25 to 3.50 Å) and 3 Zr (2 at 3.26 and 1 at 3.59 Å)", "Al5": "4 Au (2 at 2.57, 1 at 2.60 and 1 at 2.62 Å), 1 Al at 2.75 Å and 5 Zr (2 at 2.96, 2 at 3.17 and 1 at 3.23 Å)"}, "shortest_distances_of_other_pairs_Å": {"Au–Au": 3.99}, "lowest_mixture_of_other_formulas": [{"formula": "AuAl2", "space_group": "Fm-3m", "share_of_atoms": 0.4, "formation_energy_eV_per_atom": -0.483, "structure_is_from": "the Materials Project"}, {"formula": "ZrAuAl", "space_group": "Pnma", "share_of_atoms": 0.4, "formation_energy_eV_per_atom": -0.689, "structure_is_from": "Alexandria"}, {"formula": "Zr2AuAl3", "space_group": "R-3m", "share_of_atoms": 0.2, "formation_energy_eV_per_atom": -0.683, "structure_is_by_analogy": true}], "energy_above_that_mixture_meV_per_atom": 18}, "structure": {"cell": {"a": 4.242, "b": 24.465, "c": 6.789}, "sites": [["Zr", "4a", 0, 0.0178, 0], ["Zr", "4a", 0, 0.3252, 0.0091], ["Au", "4a", 0, 0.1073, 0.7441], ["Au", "4a", 0, 0.2762, 0.533], ["Au", "4a", 0, 0.4494, 0.7895], ["Al", "4a", 0, 0.1028, 0.3551], ["Al", "4a", 0, 0.2077, 0.8188], ["Al", "4a", 0, 0.2113, 0.2366], ["Al", "4a", 0, 0.3812, 0.4977], ["Al", "4a", 0, 0.449, 0.1747]], "relaxed_in": "r²SCAN", "before_relaxation": {"source": "a calculated one from the Alexandria database", "space_group": "Cmc2_1", "cell": {"a": 4.284, "b": 24.661, "c": 6.788}, "sites": [["Zr", "4a", 0, 0.0174, 0], ["Zr", "4a", 0, 0.3251, 0.0032], ["Au", "4a", 0, 0.1074, 0.7397], ["Au", "4a", 0, 0.2767, 0.5212], ["Au", "4a", 0, 0.4492, 0.7942], ["Al", "4a", 0, 0.1036, 0.3452], ["Al", "4a", 0, 0.208, 0.8076], ["Al", "4a", 0, 0.21, 0.2269], ["Al", "4a", 0, 0.3819, 0.4993], ["Al", "4a", 0, 0.45, 0.1801]]}}, "notes_on_the_results": {"notes": ["The relaxed crystal is itself among the listed phases, one from Alexandria.", "No lower state came from starting with parallel or opposed spins. The first, coarse run had moments, which died in the relaxation.", "It has no gap, as the valence and conduction bands overlap, by at least 0.28 eV.", "With spin–orbit coupling it has no gap, as the valence and conduction bands overlap by at least 0.28 eV. Without it there is none, as they overlap by at least 0.28 eV. The two overlaps come from different k-points, so a change in them needn't all be the coupling's."]}, "run_times": {"relaxation_and_ground_state": ["The learned potential PET-MAD, first guess at the structure, which DFT may not use (20 atoms): 12 s on 4 vCPUs (AMD EPYC).", "Our DFT code, r²SCAN single point, 2 runs (20 atoms): 58 s (120 k-points, light settings) and 87 s (36 k-points, spin-polarised) on 4 vCPUs (Intel Xeon).", "Our DFT code, r²SCAN single point, 10 runs: from 11 s (20 atoms, 192 k-points, light settings) to 4.7 min (40 atoms, 96 k-points, spin-polarised, light settings) on 16 vCPUs (Intel Xeon), summing to 11 min.", "Our DFT code, r²SCAN relaxation, 2 runs (20 atoms, 120 k-points, spin-polarised, 6 steps): 73 s to 2.4 min each on 16 vCPUs (Intel Xeon).", "Our DFT code, r²SCAN single point with band energies, 4 runs (20 atoms, 120 k-points): from 17 s (bands at 17 k-points) to 2.8 min (bands at 418 k-points) on 16 vCPUs (Intel Xeon), summing to 4.2 min.", "Our DFT code, r²SCAN single point with density of states (20 atoms, 100 k-points, 800-point k-mesh for the density of states): 20 s on 16 vCPUs (Intel Xeon).", "Our DFT code, r²SCAN+SOC single point with density of states (20 atoms, 100 k-points, 800-point k-mesh for the density of states): 2.4 min on 16 vCPUs (Intel Xeon).", "Our DFT code, r²SCAN+SOC single point with band energies (20 atoms, 100 k-points, bands at 13 k-points): 67 s on 16 vCPUs (Intel Xeon).", "Together these used 6.2 vCPU-hours."]}}